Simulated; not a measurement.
{"formula": "Pd2Ge", "space_group": "P-62m", "property": "relaxed structure and ground state", "method": {"name": "BLYP", "program": "dft", "in_general": "The crystal is relaxed with density functional theory in a plane-wave PAW code, using BLYP, a GGA functional, with spin. DFT starts from a learned potential's guess (PET-MAD or PET-OMat) where that lies near the starting structure, and from the starting structure too where the guess goes far. A few collinear magnetic orders are tried wherever a moment survives, and the relaxation keeps the starting symmetry unless such an order lowers it. All this is at 0 K, for perfectly ordered crystals, without zero-point energy, spin–orbit coupling, a Hubbard U or long-range dispersion forces."}, "values": {"volume_Å3_per_atom": 16.51, "density_g_per_cm3": 9.57, "formation_energy_eV_per_atom": -0.396, "band_gap_eV": 0.0, "magnetic_order": "none"}, "structure": {"cell": {"a": 6.846, "c": 3.66}, "sites": [["Pd", "3f", 0.3917, 0, 0], ["Pd", "3g", 0.7314, 0, 0.5], ["Ge", "1a", 0, 0, 0], ["Ge", "2d", "1/3", "2/3", 0.5]], "relaxed_in": "BLYP", "starting_structure": "a calculated one from the Materials Project", "before_relaxation": {"space_group": "P-62m", "cell": {"a": 6.693, "c": 3.498}, "sites": [["Pd", "3f", 0.3936, 0, 0], ["Pd", "3g", 0.7334, 0, 0.5], ["Ge", "1a", 0, 0, 0], ["Ge", "2d", "1/3", "2/3", 0.5]]}}, "notes_on_the_results": {"notes": ["Relaxed Pd₂Ge: space group P-62m, 9 atoms in the primitive cell, 16.51 Å³ per atom, 9.57 g/cm³", "Neighbours: Pd1 has 5 Ge (1 at 2.68 and 4 at 2.79 Å) and 6 Pd (2 at 2.96 and 4 at 3.00 Å). Pd2 has 4 Ge (2 at 2.53 and 2 at 2.59 Å) and 6 Pd (2 at 2.96 and 4 at 3.00 Å). Ge1 has 9 Pd (6 at 2.59 and 3 at 2.68 Å) [tricapped trigonal prism]. Ge2 has 9 Pd (3 at 2.53 and 6 at 2.79 Å). The shortest Ge–Ge distance is 3.66 Å.", "Formation energy: −0.396 eV per atom, from fcc Pd (space group Fm-3m, ferromagnetic in BLYP, unlike the real metal) and Ge (space group Fd-3m).", "Magnetism: no moments. No lower state came from starting with parallel spins.", "Band gap (BLYP): none, so it is a metal. Its electrons could fill whole bands, but these overlap the next by at least 1.63 eV. The density of states at the Fermi level, averaged over about 0.1 eV, is 0.25 per eV per atom."]}, "run_times": {"this_calculation": ["BLYP single point, 5 runs (9 atoms): from 8 s (250 k-points, light settings) to 18 s (896 k-points) on 4 vCPUs (Intel Xeon), summing to 62 s.", "BLYP relaxation (9 atoms, 396 k-points, 7 steps): 29 s on 4 vCPUs (Intel Xeon).", "BLYP single point with band energies (9 atoms, 396 k-points, bands at 148 k-points): 21 s on 4 vCPUs (Intel Xeon).", "Together these used 7.5 vCPU-minutes."]}}